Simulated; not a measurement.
{"formula": "Na3Sc3RuO8", "space_group": "R-3m", "property": "refractive index and optical absorption", "method": {"name": "r²SCAN by independent particles, moved to HSE06's gap, without excitons, local fields, phonons or spin–orbit coupling", "program": "dft", "known_error": "We have no test on magnets, and in our tests on 54 other crystals with direct gaps over 1.2 eV, it missed the refractive index measured below the gap by 3% on average."}, "notes": ["The onsets share the error of HSE06's gap. In our one test on a magnet of a 4d or 5d metal HSE06's gap was about 2 eV wider than the measured one, and in 44 magnetic insulators of 3d metals it missed by 0.7 eV on average.", "The remaining notes are on the crystal's structure and ground state.", "r²SCAN can choose the wrong magnetic order, or give one to a crystal that really has none."], "caution": "Some of these results are doubtful; see the notes after them.", "values": {"refractive_index_at_long_wavelengths": 1.95, "electronic_permittivity": 3.81, "refractive_index_at_589_nm": 2.06, "refractive_index_at_589_nm_by_polarisation": {"across c": 2.15, "along c": 1.88}, "birefringence_at_long_wavelengths": 0.198, "birefringence_at_589_nm": 0.313, "abbe_number": null, "onset_of_direct_absorption_at_1_per_μm_eV": 2.2, "onset_above_band_gap_eV": 0.15, "onset_of_direct_absorption_at_10_per_μm_eV": 3.46, "direct_absorption_at_589_nm_per_μm": 0, "efficiency_of_an_ideal_solar_cell_0.5_μm_thick_by_direct_absorption_percent": 7.0}, "structure": {"cell": {"a": 6.248, "c": 16.269}, "sites": [["Na", "9d", 0.5, 0, 0.5], ["Sc", "9e", 0.5, 0, 0], ["Ru", "3a", 0, 0, 0], ["O", "6c", 0, 0, 0.266], ["O", "18h", 0.1599, 0.8401, 0.0654]], "relaxed_in": "r²SCAN", "starting_structure": "a calculated one from the Alexandria database"}, "ground_state": {"method": "r²SCAN", "program": "dft", "energy_above_hull_meV_per_atom": 22, "magnetic_order": "antiferromagnetic"}, "notes_on_the_results": {"notes": ["Every transition is moved up by 1.52 eV, which makes the least direct gap 2.12 eV, as in HSE06. The band gap in HSE06 is 2.05 eV, and without phonons nothing is absorbed between the two.", "The transition across r²SCAN's least direct gap is forbidden or nearly so: its Kane energy 2|p|²/m is under 0.01 eV. No transition at that point up to 3.0 eV higher has a mean Kane energy of 1 eV.", "Some polarisation reaches 1 per μm at 2.18 eV, but from 2.39 to 2.74 eV none does, and only at 2.91 eV do they all. By axis, it is first reached at 2.19 eV across c and 2.21 eV along c. In between, the strongest absorption falls back to 0.00 per μm, at 2.57 eV.", "Up to 9 eV, the mean ε₂, smoothed by 0.1 eV, has 6 peaks, of which the lowest in energy and the most prominent are 0.45 at 2.3 eV, 1.1 at 3.5 eV, 1.7 at 5.1 eV and 5.3 at 7.2 eV.", "The mean index doesn't rise from 656 nm to 486, where it is 2.01 and 2.00, so it has no Abbe number.", "Sunlight (AM1.5G) offers 13.5 mA/cm² above the band gap of 2.05 eV, of which a film 500 nm thick on a mirror, with no reflection at its front, absorbs 4.4 by direct transitions. With only the radiative loss of a perfect absorber with that gap, a film's efficiency would be 7.0%. That is as uncertain as the absorption near the edge.", "The shift exceeds the gap that it corrects, so the strength of the absorption near the edge is uncertain. Where that absorption is strong, the index is uncertain too, even at long wavelengths. In a magnet one shift for all transitions is crude, and those within an ion's own shell, which colour many such crystals, are missing. Its magnetic order, with its orbitals, has less symmetry than the given structure, and so adds to any difference between polarisations. Domains, or warmth, would average that part out.", "The order of its spins splits polarisations that the given structure makes alike, so the spread of the onsets is unsure, and the birefringence may owe something to that order.", "A weaker band lies below the main absorption, and the onset at 1 per μm may be either's.", "HSE06 can hold up moments and open a false gap in a compound of a 4d or 5d metal that is really a metal, as many ruthenates and molybdates are.", "The remaining notes are on the crystal's structure and ground state.", "In its magnetic order, a distortion strains the crystal by up to 0.4% and shifts atoms by up to 0.03 Å, which is averaged out in the structure that is given.", "Without a U, the gap in r²SCAN of a compound with moments on an open d shell can be several times too narrow.", "The ground state leaves out spin–orbit coupling, which is strong on Ru, and can change or remove the moments, and with them the order and any gap."]}, "run_times": {"this_property": ["HSE06 single point with band energies (30 atoms, 24 k-points, bands at 6 k-points, spin-polarised): 94 s on 16 vCPUs (AMD EPYC).", "r²SCAN single point with independent-particle optics (30 atoms, 96 k-points, 48-point k-mesh for the optics, 247 bands, k·p interpolation between the k-points, spin-polarised): 2.6 min on 16 vCPUs (Intel Xeon).", "r²SCAN single point with independent-particle optics (30 atoms, 96 k-points, 1 k-point for the optics, 78 empty bands, spin-polarised): 60 s on 16 vCPUs (Intel Xeon).", "Together these used 83 vCPU-minutes."]}}